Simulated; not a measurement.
{"formula": "Cd3Zn3(BO3)4", "space_group": "R3", "property": "relaxed structure and formation energy", "method": {"name": "r²SCAN", "program": "dft", "known_error": "On oxides and halides in our tests, it missed measured formation enthalpies by 0.07 eV per atom and volumes by 1% on average. Its competing phases and elements may have used any of our builds. Put on one zero, their energies agreed within 0.13 meV per atom in nine of ten, but about one magnetic run in fifty ended in another state."}, "notes": ["A learned potential took the relaxation's first steps, and DFT finished it. No distortion of lower symmetry was looked for, except any that an order of spins or orbitals brings, so the crystal may be unstable against one.", "The hull is built from a list of measured and predicted phases of these elements, in the same method. Most of those were relaxed by a learned potential and then loosely by DFT, which in a few left the potential's cell as it was.", "A label such as B1 counts that element's sites, in the structure's order.", "Our list of phases has no other structure of this formula, so none was compared.", "The relaxed crystal is itself among the listed phases, one from the Materials Project.", "The gap in r²SCAN is typically 20 to 30% too narrow, by our tests."], "values": {"formation_energy_eV_per_atom": -1.985, "energy_above_hull_meV_per_atom": 28, "cohesive_energy_eV_per_atom": 5.01, "band_gap_eV": 2.62, "gap_is_direct": true, "least_direct_gap_eV": 2.62, "density_g_per_cm3": 5.06, "volume_Å3_per_atom": 11.46, "magnetic_order": "none", "dimensions_of_bonding": 3, "is_polar": true, "nearest_neighbours_Å": {"B–O": 1.38, "Zn–O": 1.93, "Cd–O": 2.17}, "neighbours": {"Cd": "6 O (4 at 2.17 to 2.26 and 2 at 2.81 to 2.95 Å) [1 more O at 3.09 Å]", "Zn": "4 O at 1.93 to 2.00 Å [ZnO₄ tetrahedron, angles 95 to 126°]", "B1, B2, B3 and B4": "3 O at 1.38 Å", "O1 and O4": "1 B at 1.38 Å, 1 Zn at 1.93 to 1.98 Å and 1 Cd at 2.17 to 2.24 Å", "O2 and O3": "1 B at 1.38 Å, 1 Zn at 1.95 to 2.00 Å and 2 Cd (1 at 2.19 to 2.26 and 1 at 2.81 to 2.95 Å)"}, "shortest_distances_of_other_pairs_Å": {"Cd–B": 2.87, "Cd–Zn": 3.33}, "lowest_mixture_of_other_formulas": [{"formula": "Cd3(BO3)2", "space_group": "Pnnm", "share_of_atoms": 0.5, "formation_energy_eV_per_atom": -1.921, "structure_is_from": "the Materials Project"}, {"formula": "Zn4B6O13", "space_group": "I-43m", "share_of_atoms": 0.348, "formation_energy_eV_per_atom": -2.308, "structure_is_from": "the Materials Project"}, {"formula": "ZnO", "space_group": "P6_3mc", "share_of_atoms": 0.151, "formation_energy_eV_per_atom": -1.636, "structure_is_from": "the Materials Project"}], "energy_above_that_mixture_meV_per_atom": 28}, "structure": {"cell": {"a": 8.395, "c": 12.391}, "sites": [["Cd", "9b", 0.014, 0.3237, 0], ["Zn", "9b", 0.0019, 0.6917, 0.5051], ["B", "3a", 0, 0, 0.1388], ["B", "3a", 0, 0, 0.3877], ["B", "3a", 0, 0, 0.6214], ["B", "3a", 0, 0, 0.873], ["O", "9b", 0.0603, 0.8748, 0.6215], ["O", "9b", 0.0558, 0.8713, 0.3853], ["O", "9b", 0.0781, 0.1889, 0.1385], ["O", "9b", 0.0911, 0.9018, 0.8737]], "relaxed_in": "r²SCAN", "before_relaxation": {"source": "a calculated one from the Materials Project", "space_group": "R3", "cell": {"a": 8.509, "c": 12.741}, "sites": [["Cd", "9b", 0.0084, 0.3179, 0], ["Zn", "9b", 0.0059, 0.6945, 0.5018], ["B", "3a", 0, 0, 0.133], ["B", "3a", 0, 0, 0.3885], ["B", "3a", 0, 0, 0.6196], ["B", "3a", 0, 0, 0.8735], ["O", "9b", 0.0561, 0.8725, 0.6203], ["O", "9b", 0.0645, 0.8794, 0.3865], ["O", "9b", 0.0855, 0.188, 0.132], ["O", "9b", 0.0897, 0.9017, 0.8742]]}}, "notes_on_the_results": {"notes": ["Through its 6 O, Cd shares edges with 1 Zn and 1 B, and corners with 4 Cd (Cd–O–Cd 104 to 150°), 4 Zn and 4 B. Through its 4 O, Zn shares an edge with 1 Cd, and corners with 4 Cd and 4 B. Through its 3 O, B1 shares corners with 6 Cd and 3 Zn. Through its 3 O, B2 shares edges with 3 Cd, and corners with 3 Zn. Through their 3 O, B3 and B4 each share corners with 3 Cd and 3 Zn.", "The formation energy is relative to hcp Cd, hcp Zn, α-rhombohedral B and O₂ molecules.", "No moments survive from a start with parallel spins.", "The band gap is direct, at Γ."]}, "run_times": {"relaxation_and_ground_state": ["The learned potential PET-MAD, first guess at the structure, which DFT may not use (22 atoms): 15 s on 4 vCPUs (AMD EPYC).", "r²SCAN single point (22 atoms, 50 k-points, spin-polarised): 35 s on 4 vCPUs (Intel Xeon).", "r²SCAN single point (22 atoms, 175 k-points): 13 s on 16 vCPUs (Intel Xeon).", "r²SCAN relaxation (22 atoms, 50 k-points, 5 steps): 9 s on 16 vCPUs (Intel Xeon).", "r²SCAN single point with band energies (22 atoms, 50 k-points, bands at 53 k-points): 11 s on 16 vCPUs (Intel Xeon).", "r²SCAN single point with band energies (22 atoms, 50 k-points, bands at 3 k-points): 17 s on 4 vCPUs (Intel Xeon).", "Together these used 13 vCPU-minutes."]}}